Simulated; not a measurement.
{"formula": "PtCuAl4", "space_group": "P4/mmm", "property": "plasma frequency and Fermi velocity", "method": {"name": "r²SCAN", "program": "The DFT code and BoltzTraP2 26.3.1", "known_error": "In our tests on 28 metals, its plasma frequencies missed the measured ones by 13% in the median and were mostly too high, most of all in the magnets Fe and FeSn, at 1.7 and 2.6 times the measured."}, "notes": ["BoltzTraP2 interpolated the bands from 468 irreducible k-points. The sums over the Fermi surface are at 300 K, without spin–orbit coupling. The plasma frequency is Drude's, unscreened. All electrons are taken to have one mean free path λ, which isn't calculated. Correlations that make electrons heavier are left out."], "values": {"plasma_frequency_eV": 7.44, "rms_fermi_velocity_1e5_m_per_s": 10.3, "resistivity_times_mean_free_path_1e-16_ohm_m2": 9.49, "lowest_plasma_frequency_eV": 6.87, "highest_plasma_frequency_eV": 7.71, "resistivity_times_mean_free_path_along_best_axis_1e-16_ohm_m2": 8.76, "resistivity_times_mean_free_path_along_worst_axis_1e-16_ohm_m2": 11.4}, "structure": {"cell": {"a": 4.116, "c": 5.84}, "sites": [["Pt", "1a", 0, 0, 0], ["Cu", "1d", 0.5, 0.5, 0.5], ["Al", "4i", 0, 0.5, 0.256]], "relaxed_in": "r²SCAN", "starting_structure": "a calculated one from the Open Quantum Materials Database"}, "ground_state": {"method": "r²SCAN", "program": "dft", "energy_above_hull_meV_per_atom": 4, "magnetic_order": "none"}, "notes_on_the_results": {"notes": ["The plasma frequency is 7.71 eV in the ab plane and 6.87 along c, with a root mean square of 7.44. On their own k-mesh, these sums have 0.33 states per eV and atom at the Fermi level.", "The resistivity times λ is 8.76 × 10⁻¹⁶ Ω m² in the ab plane and 11.4 along c, with a harmonic mean of 9.49."]}, "run_times": {"this_property": ["r²SCAN single point with band energies, 5 runs (6 atoms, 490 k-points): from 5 s (bands at 320 k-points) to 12 s (bands at 84 k-points) on 4 vCPUs, summing to 47 s.", "BoltzTraP2, band interpolation and Boltzmann transport, 3 runs (6 atoms): from 10 s (6 bands, 189 irreducible k-points) to 11 s (5 bands, 468 irreducible k-points) on 4 vCPUs (Intel Xeon), summing to 32 s.", "Together these used 5.3 vCPU-minutes."]}}